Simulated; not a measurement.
{"formula": "ErRh4B4", "space_group": "I4_1/acd", "property": "relaxed structure and formation energy", "method": {"name": "r²SCAN", "program": "our DFT code", "known_error": "On compounds of trivalent lanthanides with 4f in the core in our tests, it missed measured volumes by 1.5% and five formation enthalpies by 0.1 eV per atom on average. Its competing phases and elements may have used any of our builds. Put on one zero, their energies agreed within 0.13 meV per atom in nine of ten, but about one magnetic run in fifty ended in another state."}, "notes": ["A learned potential took the relaxation's first steps, and DFT finished it. No distortion of lower symmetry was looked for, except any that an order of spins or orbitals brings, so the crystal may be unstable against one.", "The hull is built from a list of measured and predicted phases of these elements, in the same method. Most of those were relaxed by a learned potential and then loosely by DFT, which in a few left the potential's cell as it was.", "The states at the Fermi level are averaged over about 0.1 eV.", "A real form can lie above another if it is made at high pressure or temperature. DFT can also misrank two forms, as r²SCAN puts rutile above anatase, and hcp Co above bcc.", "Er is calculated as trivalent, with its 4f electrons held in the core, so their moment and levels are left out. Its PAW file is pslibrary's, regenerated with an added f projector that was set by agreement with VASP.", "Holding 4f in the core leaves false steps in formation energy from one lanthanide to the next. The energy above the hull mostly cancels these steps. A frozen 4f shell overstates the lanthanides' contraction."], "structure": {"origin_choice": 2, "cell": {"a": 7.481, "c": 14.802}, "sites": [["Er", "8b", 0, 0.25, 0.125], ["Rh", "32g", 0.1161, 0.0969, 0.4385], ["B", "32g", 0.1395, 0.0802, 0.2932]], "relaxed_in": "r²SCAN", "before_relaxation": {"source": "a measured one from the Crystallography Open Database", "space_group": "I4_1/acd", "origin_choice": 2, "cell": {"a": 7.461, "c": 14.804}, "sites": [["Er", "8b", 0, 0.25, 0.125], ["Rh", "32g", 0.1173, 0.0991, 0.4384], ["B", "32g", 0.1408, 0.0834, 0.2916]]}}, "values": {"formation_energy_eV_per_atom": -0.643, "energy_above_hull_meV_per_atom": 21, "band_gap_eV": 0.0, "states_at_fermi_level_per_eV_per_atom": 0.52, "unenhanced_sommerfeld_coefficient_mJ_per_K2_per_mol_of_atoms": 1.23, "density_g_per_cm3": 9.98, "volume_Å3_per_atom": 11.5, "magnetic_order_without_4f_moments": "none", "dimensions_of_bonding": 3, "is_polar": false, "nearest_neighbours_Å": {"B–B": 1.75, "Rh–B": 2.16, "Er–Rh": 2.89}, "neighbours": {"Er": "12 Rh (4 at 2.89, 4 at 3.11 and 4 at 3.23 Å) and 12 B (4 at 2.94, 4 at 2.98 and 4 at 3.22 Å)", "Rh": "5 B at 2.16 to 2.25 Å, 6 Rh at 2.71 to 3.08 Å and 3 Er (1 at 2.89, 1 at 3.11 and 1 at 3.23 Å)", "B": "1 B at 1.75 Å, 5 Rh at 2.16 to 2.25 Å and 3 Er (1 at 2.94, 1 at 2.98 and 1 at 3.22 Å)"}, "lowest_mixture_of_other_formulas": [{"formula": "Er2Rh9B6", "space_group": "P6/mmm", "share_of_atoms": 0.63, "formation_energy_eV_per_atom": -0.705, "structure_is_from": "the Materials Project"}, {"formula": "ErRhB4", "space_group": "Pbam", "share_of_atoms": 0.222, "formation_energy_eV_per_atom": -0.7, "structure_is_from": "the Materials Project"}, {"formula": "RhB", "space_group": "P6_3/mmc", "share_of_atoms": 0.148, "formation_energy_eV_per_atom": -0.435, "structure_is_from": "the Materials Project"}], "energy_above_that_mixture_meV_per_atom": 21}, "measured": ["Measured at an unlisted temperature: a = 7.461 Å and c = 14.804 Å (Acta Crystallographica C 42, 1469, 1986; COD 2018883). The relaxed volume is 0.5% larger. In the measured cell, the relaxed fractional coordinates put every atom within 0.04 Å of its measured place.", "The measured magnetic order is antiferromagnetic, at low temperature (quoted by Köhler et al., arXiv:0905.4032, 2009). The calculation holds the 4f electrons of Er in the core, and so leaves out their moments.", "The measured Néel temperature is 0.65 K (quoted by Köhler et al., arXiv:0905.4032, 2009). The calculation holds the 4f electrons of Er in the core, and so leaves out their moments.", "The measured superconducting critical temperature is about 7.8 K (quoted by Köhler et al., arXiv:0905.4032, 2009).", "A real order can be non-collinear, or repeat over a longer distance than any of the few arrangements that are calculated.", "Measured: volume 11.45 Å³/atom (diffraction)."], "notes_on_the_results": {"notes": ["The formation energy is relative to hcp Er (taken without spin, though weak 5d moments would lower that metal by about 20 meV per atom in r²SCAN with 4f frozen), fcc Rh and α-rhombohedral B.", "Another structure of this formula, one from the Materials Project in space group Ccce, lies 6 meV per atom below the crystal. That structure has a formation energy of −0.649 eV per atom and 11.5 Å³ per atom, and is listed with 54 atoms in its primitive cell. On its own mesh of k-points, that structure's gap is zero in r²SCAN. The Materials Project or the COD lists a sample in that space group.", "The relaxed crystal is itself among the listed phases, one from the Materials Project, and the Materials Project or the COD lists a sample in its space group.", "No lower state came from starting with parallel or opposed spins."]}, "run_times": {"relaxation_and_ground_state": ["The learned potential PET-OMat, first guess at the structure, which DFT may not use (36 atoms): 8 s on 4 vCPUs (AMD EPYC).", "Our DFT code, r²SCAN single point, 2 runs (36 atoms): 27 s (75 k-points, light settings) and 33 s (3×3×3 k-mesh, spin-polarised) on 4 vCPUs (Intel Xeon).", "Our DFT code, r²SCAN single point, 12 runs: from 12 s (36 atoms, 75 k-points, spin-polarised, light settings) to 1.8 min (72 atoms, 64 k-points, spin-polarised, light settings) on 16 vCPUs, summing to 5.9 min.", "Our DFT code, r²SCAN relaxation (36 atoms, 5×5×5 k-mesh, 5 steps): 34 s on 16 vCPUs (Intel Xeon).", "Our DFT code, r²SCAN single point with band energies (36 atoms, 147 k-points, bands at 70 k-points): 69 s on 16 vCPUs (Intel Xeon).", "Together these used 2.1 vCPU-hours."]}}